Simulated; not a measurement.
{"formula": "AgBiGe2O6", "space_group": "C2/c", "property": "Bader charges", "method": {"name": "r²SCAN, with Bader's analysis of the density", "program": "our DFT code", "known_error": "In our tests on over 100 crystals, our DFT code's and VASP's mean charges of an element differed by 0.01 e in the median, and by about 0.3 e at most, in perchlorates, where our DFT code's match a calculation with all the electrons."}, "notes": ["A Bader charge is not an oxidation state: in a salt it's usually smaller, and in an alloy it also counts how the atoms share the space.", "Our own script averages the atoms' charges, and gives any maximum of the density on a bond between two like atoms of a non-metal or metalloid to those atoms.", "The values leave out spin–orbit coupling.", "The remaining notes are on the crystal's structure and ground state.", "r²SCAN puts Cu's and Ag's filled d levels too high, so such a compound's gap is typically 0.8 to 1.5 eV too narrow, and can close.", "With spin–orbit coupling a gap in r²SCAN is usually too narrow, so it needn't be nearer the real one than the gap without."], "structure": {"cell": {"a": 10.619, "b": 10.027, "c": 5.637, "beta": 106.53}, "sites": [["Ag", "4e", 0, 0.1983, 0.25], ["Bi", "4e", 0, 0.6199, 0.25], ["Ge", "8f", 0.2042, 0.0792, 0.7424], ["O", "8f", 0.1245, 0.4302, 0.1581], ["O", "8f", 0.1372, 0.2335, 0.6386], ["O", "8f", 0.1418, 0.0345, 0.9934]], "relaxed_in": "r²SCAN", "starting_structure": "a calculated one from the Alexandria database"}, "values": {"mean_charges_e": {"Ag": 0.68, "Bi": 2.06, "Ge": 2.47, "O": -1.28}, "mean_basin_volumes_Å3": {"Ag": 19.4, "Bi": 17.5, "Ge": 8.1, "O": 15.1}}, "ground_state": {"method": "r²SCAN", "program": "our DFT code", "energy_above_hull_meV_per_atom": 61, "magnetic_order": "none"}, "run_times": {"this_property": ["Our DFT code, r²SCAN single point with Bader charges (20 atoms, 144 k-points): 13 s on 16 vCPUs (AMD EPYC)."]}}